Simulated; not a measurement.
{"formula": "ZnSeO3", "space_group": "Pnma", "property": "orbital make-up of the electronic states", "method": {"name": "r²SCAN, with Löwdin's projections of the states", "program": "our DFT code", "known_error": "In our tests on 61 crystals, our DFT code and VASP agreed within 0.05 eV on a centre and 1 point on a share nine times in ten, but another choice of orbitals often changes a share by 10 to 60% of itself, and typically moves a centre by 0.1 eV, or by 0.3 for an early metal's d and 0.7 for a metal's p."}, "notes": ["Our DFT code projects the states on free atoms' orbitals, made orthogonal by Löwdin's method, and our own script averages over energy, so counts and shares are approximate.", "A shell's centre is the mean energy of the middle 80% of its filled states, over all its element's atoms, and its marks are the means around their 10% and 90% points. Its count includes its share of the bonds, so a formally empty shell has one too.", "What a shell has below the lowest energy that is counted, as in the 2s bands of N, O and F, is left out, so its count can be short.", "In our tests against measurement (in arXiv:1505.05245 and arXiv:2007.11150), r²SCAN put the d states of Zn and Cd 1.6 to 3.2 eV too high.", "Energies are from the valence-band top, and states are counted down to −12 eV, or −17 for Zn 3d. A shell may have gaps between its marks, so its centre is a mean and needn't be a level. Weight in a distant band can pull a mark far out, and the centre too.", "The shares of the highest filled and the lowest empty state are means over any states that are degenerate with them. Those within 0.3 eV can differ, since a flatter band nearby can outweigh that state.", "These states are calculated without spin–orbit coupling, which would split Se 4p.", "The remaining notes are on the crystal's structure and ground state.", "A real form can lie above another if it is made at high pressure or temperature. DFT can also misrank two forms, as r²SCAN puts rutile above anatase, and hcp Co above bcc.", "The gap in r²SCAN is typically 20 to 30% too narrow, by our tests."], "caution": "Some of these results are doubtful; see the notes after them.", "structure": {"cell": {"a": 5.929, "b": 7.661, "c": 5.046}, "sites": [["Zn", "4a", 0, 0, 0], ["Se", "4c", 0.0271, 0.25, 0.484], ["O", "4c", 0.0743, 0.25, 0.8203], ["O", "8d", 0.1878, 0.0777, 0.3679]], "relaxed_in": "r²SCAN", "starting_structure": "a calculated one from the Materials Project"}, "values": {"filled_shells": {"Zn 3d": {"electrons_per_atom": 10.0, "centre_eV": -4.66, "lower_mark_eV": -5.7, "upper_mark_eV": -3.0}, "Se 4p": {"electrons_per_atom": 2.1, "centre_eV": -4.99, "lower_mark_eV": -6.8, "upper_mark_eV": -1.1}, "O 2p": {"electrons_per_atom": 5.0, "centre_eV": -3.13, "lower_mark_eV": -6.8, "upper_mark_eV": -0.7}}, "shares_within_0.3_eV_of_the_valence_band_top_percent": {"O 2p": 67, "Se 4p": 13, "Zn 3d": 5, "the rest": 15}, "shares_within_0.3_eV_of_the_conduction_band_bottom_percent": {"Se 4p": 41, "O 2p": 15, "the rest": 44}, "shares_of_the_highest_filled_state_percent": {"O 2p": 64, "Se 4p": 16, "Zn 3d": 4, "the rest": 17}, "shares_of_the_lowest_empty_state_percent": {"Se 4p": 34, "O 2p": 8, "the rest": 58}}, "ground_state": {"method": "r²SCAN", "program": "our DFT code", "energy_above_hull_meV_per_atom": 44, "magnetic_order": "none"}, "notes_on_the_results": {"notes": ["The rest of the states lies in shells that aren't named, such as most elements' outer s, or in no orbital, as between the atoms. At the conduction-band bottom it is so large that the named shells are a poor description. Most metals' empty p shells aren't projected on, so their neighbours' counts and shares take in part of that weight.", "The remaining notes are on the crystal's structure and ground state.", "The crystal lies 44 meV per atom above another structure of this formula, a measured one (COD 9017370) in space group Pbca."]}, "run_times": {"this_property": ["Our DFT code, r²SCAN single point with density of states (20 atoms, 100 k-points, 880-point k-mesh for the density of states): 23 s on 16 vCPUs (AMD EPYC)."]}}